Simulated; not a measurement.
{"formula": "Ag3NSeO3", "space_group": "R3c", "property": "vacancy", "of": {"defect": "O vacancy", "charge": 0}, "method": {"name": "r²SCAN supercell, relaxed in a fixed cell", "program": "dft", "known_error": "In 25 pure metals the vacancy's energy was 0.3 eV from the measured one on average and up to 1.1 eV off, and O's in twelve oxides 0.8 eV and up to 1.9; no alloy or metallic compound was checked, and of magnetic compounds only two oxides, whose O vacancies were 0.3 and 0.9 eV too high."}, "notes": ["It is in a supercell of 64 atoms that repeats every 10.5 Å.", "In the compound the chemical potential of O is at most its element's, and wherever it is lower, the vacancy costs less by as much.", "Only the neutral defect was calculated, though in a crystal with a gap a charged one may cost less.", "The remaining notes are on the crystal's structure and ground state.", "r²SCAN puts Cu's and Ag's filled d levels too high, so such a compound's gap is typically 0.8 to 1.5 eV too narrow, and can close."], "values": {"formation_energy_with_its_atom_put_in_its_element_eV": 1.02, "the_same_with_no_atom_moved_eV": 1.62, "element_as": "O₂ molecules", "change_of_net_moment_muB": 0.0}, "structure": {"cell": {"a": 8.462, "c": 11.555}, "sites": [["Ag", "18b", 0.0609, 0.2614, 0], ["N", "6a", 0, 0, 0.068], ["Se", "6a", 0, 0, 0.2174], ["O", "18b", 0.0733, 0.2086, 0.2726]], "relaxed_in": "r²SCAN", "starting_structure": "a measured one from the Crystallography Open Database"}, "ground_state": {"method": "r²SCAN", "program": "dft", "energy_above_hull_meV_per_atom": 327, "magnetic_order": "none"}, "notes_on_the_results": {"notes": ["Relaxing moves the nearest atom, Se, by 0.29 Å inwards. The only distance that shortens by 0.4 Å or more, to under 3.6 Å, is Ag–Se, from 3.31 to 2.84 Å.", "The crystal's gap in r²SCAN is 0.94 eV, and the vacancy leaves no level deep in it, and no free electrons or holes. Its filled levels lie in the valence band or near it, so any electrons that it frees lie that low, which doesn't rule out a deep donor.", "A learned potential (PET-OMat) gave DFT its first guess, and found no other low minimum by pushing the atoms around this vacancy. From the undistorted crystal, DFT reached the same energy."]}, "run_times": {"this_property": ["The learned potential PET-OMat, relaxations of a supercell with a vacancy (63 atoms, 1 defect position): 2.1 min on 16 vCPUs (AMD EPYC).", "r²SCAN relaxation in a fixed cell, 3 runs (3×3×3 k-mesh): from 1.8 min (63 atoms, 6 steps) to 2.2 min (63 atoms, 8 steps) on 16 vCPUs (AMD EPYC), summing to 6.0 min.", "r²SCAN single point, 7 runs: from 67 s (63 atoms, 3×3×3 k-mesh) to 2.1 min (63 atoms, 3×3×3 k-mesh, spin-polarised) on 16 vCPUs (AMD EPYC), summing to 13 min.", "r²SCAN single point (16 atoms, 108 k-points): 15 s on 4 vCPUs (AMD EPYC).", "Together these used 5.5 vCPU-hours.", "Its runs, timed or not, include those on the perfect crystal, but not any shared ones behind its element's energy."]}}